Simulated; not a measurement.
{"formula": "Li4GeTcO6", "space_group": "C2", "property": "orbital make-up of the electronic states", "method": {"name": "r²SCAN, with Löwdin's projections of the states", "program": "our DFT code", "known_error": "In our tests on 61 crystals, our DFT code and VASP agreed within 0.05 eV on a centre and 1 point on a share nine times in ten, but another choice of orbitals often changes a share by 10 to 60% of itself, and typically moves a centre by 0.1 eV, or by 0.3 for an early metal's d and 0.7 for a metal's p."}, "notes": ["Our DFT code projects the states on free atoms' orbitals, made orthogonal by Löwdin's method, and our own script averages over energy, so counts and shares are approximate.", "A shell's centre is the mean energy of the middle 80% of its filled states, over all its element's atoms, and its marks are the means around their 10% and 90% points. Its count includes its share of the bonds, so a formally empty shell has one too.", "What a shell has below the lowest energy that is counted, as in the 2s bands of N, O and F, is left out, so its count can be short.", "Energies are from the valence-band top, and states are counted down to −12 eV, or −17 for Ge 4s. A shell may have gaps between its marks, so its centre is a mean and needn't be a level. Weight in a distant band can pull a mark far out, and the centre too.", "The shares of the highest filled and the lowest empty state are means over any states that are degenerate with them. Those within 0.3 eV can differ, since a flatter band nearby can outweigh that state.", "The rest of the states lies in shells that aren't named, such as most elements' outer s, or in no orbital, as between the atoms. Most metals' empty p shells aren't projected on, so their neighbours' counts and shares take in part of that weight.", "The remaining notes are on the crystal's structure and ground state.", "r²SCAN can choose the wrong magnetic order, or give one to a crystal that really has none."], "caution": "The crystal's structure or ground state is in some doubt; see the notes after the results.", "structure": {"cell": {"a": 5.078, "b": 8.79, "c": 5.065, "beta": 109.66}, "sites": [["Li", "2a", 0, 0, 0], ["Li", "2a", 0, 0.3213, 0], ["Li", "2a", 0, 0.671, 0], ["Li", "2b", 0, 0.1621, 0.5], ["Ge", "2b", 0, 0.8297, 0.5], ["Tc", "2b", 0, 0.4955, 0.5], ["O", "4c", 0.2212, 0.6703, 0.7293], ["O", "4c", 0.2354, 0.8357, 0.2754], ["O", "4c", 0.2419, 0.981, 0.7271]], "relaxed_in": "r²SCAN", "starting_structure": "a calculated one from the Open Quantum Materials Database"}, "values": {"filled_shells": {"Ge 4s": {"electrons_per_atom": 0.6, "centre_eV": -8.35, "lower_mark_eV": -8.7, "upper_mark_eV": -4.6}, "Ge 4p": {"electrons_per_atom": 0.9, "centre_eV": -5.81, "lower_mark_eV": -6.6, "upper_mark_eV": -3.5}, "Tc 4d": {"electrons_per_atom": 4.8, "centre_eV": -3.29, "lower_mark_eV": -6.4, "upper_mark_eV": -0.2}, "O 2p": {"electrons_per_atom": 5.1, "centre_eV": -3.68, "lower_mark_eV": -6.4, "upper_mark_eV": -1.9}}, "shares_within_0.3_eV_of_the_valence_band_top_percent": {"Tc 4d": 57, "O 2p": 39, "Ge 4p": 1, "Ge 4s": 1, "the rest": 2}, "shares_within_0.3_eV_of_the_conduction_band_bottom_percent": {"Tc 4d": 76, "O 2p": 17, "Ge 4s": 3, "the rest": 3}, "shares_of_the_highest_filled_state_percent": {"Tc 4d": 53, "O 2p": 44, "the rest": 2}, "shares_of_the_lowest_empty_state_percent": {"Tc 4d": 76, "O 2p": 15, "Ge 4s": 4, "the rest": 4}}, "ground_state": {"method": "r²SCAN", "program": "our DFT code", "energy_above_hull_meV_per_atom": 21, "magnetic_order": "antiferromagnetic"}, "notes_on_the_results": {"notes": ["The remaining notes are on the crystal's structure and ground state.", "A non-collinear magnetic order, of which none was calculated, is likely to be lower.", "Without a U, the gap in r²SCAN of a compound with moments on an open d shell can be several times too narrow."]}, "run_times": {"this_property": ["Our DFT code, r²SCAN single point with density of states (24 atoms, 75 k-points, 924-point k-mesh for the density of states, spin-polarised): 2.4 min on 16 vCPUs (Intel Xeon)."]}}